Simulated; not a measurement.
{"material": "amorphous HfAl₂O₅", "defect": "Ir in place of Al", "method": "These results are calculated by density functional theory, in the hybrid HSE06 unless a key names another functional. The film is modelled by 6 periodic cells, with no surface, which were chosen from 8 for a low energy and a wide gap. First the learned potential PET-MAD-S 1.6 quenched them from the melt at about 70 K/ps, with springs to keep hot anions from pairing. r²SCAN then aged each by keeping whichever of over 100 local disturbances lowered it, and r²SCAN+rVV10 relaxed it to zero stress. Plain r²SCAN then relaxed its atoms once more. Each site is a random Al atom of a cell. The film only relaxes about the defect, and isn't melted or annealed with it, so an impurity that was there during growth may be bonded otherwise. Our plane-wave PAW DFT code relaxed each charge at fixed volume and spin, first in r²SCAN (500 eV) from distorted starts and from the neighbouring charges' structures, and then in HSE06 (450 eV) from the best of those, at the k-point (¼, ¼, ¼), with Γ too for the band edges. Spin–orbit coupling and zero-point motion are left out. Charged cells have Kumagai and Oba's correction, and vertical levels that of Gake et al., both in our own code, with the film's dielectric constants from perturbation theory in r²SCAN, at Γ in one to three of its cells.", "known_error": "In our tests, mostly on vacancies, H and main-group guests in oxides and nitrides, a site's thermodynamic level in HSE06 moved by 0.05 eV in VASP at the same structures (root mean square), by 0.2 in a cell four times as large, and by 0.2 with 60% more starts, which moved a mean of six sites by 0.1. Most hardly moved, and a few by 1 eV or more. Those starts moved HSE06's vertical levels by 0.4 eV, and formation energies in both HSE06 and r²SCAN by 0.2, apart from two sites in Si₃N₄. Where we compared them, HSE06's gaps of such cells lay from about 1.5 eV under measured ones (SiO₂ and AlN) to about 1 over (Nb₂O₅), so whether a level near an edge is in a real film's gap isn't settled.", "check_against_measurements": "In HSE06, eleven vertical levels in amorphous oxides were 0.9 eV from measured absorption, photoemission and detrapping energies (root mean square), which misses our bar of 0.6, though an absorption also has the attraction that these leave out. The error in a change was 1.2 eV, against 2.1 for predicting none. HSE06's thermodynamic levels in two silicate glasses failed against redox potentials in melts: under 80% of pairs were in order, and changes were worse than predicting none. A melt compensates each charge and these cells don't, and the errors follow the defect's charge, by about 1 eV for each unit.", "definitions": "A level is the Fermi level at which two relaxed charges are equal in energy, whatever barrier lies between them. A vertical level keeps the atoms of its first charge, and has no attraction between electron and hole. Each method's edges are its own highest filled and lowest empty levels of the same cell with nothing added. They can be tail states, and they and the film's own traps can lie on the miscoordinated atoms that a fast quench leaves. U is the level at which a charge gains an electron less that at which it loses one. It is given only at sites where every carrier is on or beside the defect, and the spin on the Ir changes in both steps with no bond between anions made or broken, so its mean needn't be the difference of the mean levels. A carrier counts as spread if under about half of it lies in a sphere of 15 atoms' volume. So small a cell can't hold a shallow, hydrogen-like state. A state with no unpaired electron is spin-restricted. Each method has its own state of each charge, which is the lowest that it found, except that one with a spread carrier has to be 0.7 eV lower to count, and one with a carrier trapped elsewhere 0.5 eV. Charges that weren't tried can be lower, as the film itself can trap further carriers. A bond is any contact within 0.45 Å of the covalent radii's sum that no third atom bridges at over 80°. Formation energies have the Fermi level at the method's own valence edge, and exchange atoms with fcc Ir and fcc Al. They leave out what the glass itself gained, where undoing the defect shows a gain. If the Ir held all the change, its formal valence would be the charge plus 3. An atom's spin or share is that in its Voronoi cell.", "charges_tried": ["+2", "+1", "0", "−1", "−2"], "site": "5 of 6", "place_angstrom": [10.14, 5.83, 8.77], "bonds_of_the_Al_that_was_there_in_r2scan": "O at 1.78, O at 1.78, O at 1.79, O at 1.82, O at 2.21 Å", "the_host_cells_atoms_by_number_of_bonds_in_r2scan": {"Al": {"4": 15, "5": 12, "6": 1}, "Hf": {"5": 1, "6": 10, "7": 3}, "O": {"2": 6, "3": 56, "4": 8}}, "structure_before_relaxing_made_from_the_r2scan_host": {"lattice_angstrom": [[10.618, 0.159, -0.004], [0.159, 11.308, 0.23], [-0.005, 0.229, 10.898]], "positions_angstrom": {"Al1": [0.99, 9.96, 5.15], "Al2": [2.52, 11.26, 3.13], "Al3": [4.6, 9.72, 4.42], "Al4": [9.24, 10.96, 9.61], "Al5": [4.25, 2.27, 3.97], "Al6": [3.45, 5.4, 7.94], "Al7": [0.37, 10.29, 1.71], "Al8": [7.95, 9.86, 1.03], "Al9": [1.33, 5.86, 6.26], "Al10": [2.02, 4.98, 10.68], "Al11": [8.77, 0.58, 6.3], "Al12": [4.76, 6.37, 10.6], "Al13": [8.96, 1.45, 0.62], "Al14": [5.3, 5.09, 2.77], "Al15": [1.32, 0.73, 10.4], "Al16": [6.18, 1.04, 2.01], "Al17": [0.28, 8.64, 10.12], "Al18": [4.34, 3.21, 1.13], "Al19": [1.11, 1.17, 5.49], "Al20": [1.08, 3.37, 8.15], "Al21": [9.32, 8.65, 3.55], "Al22": [3.36, 9.65, 9.55], "Al23": [3.46, 7.29, 4.1], "Al24": [6.49, 0.38, 4.96], "Al25": [2.28, 7.64, 0.85], "Al26": [2.99, 8.5, 6.92], "Al27": [2.62, 1.19, 8.22], "Hf28": [7.99, 7.47, 10.2], "Hf29": [9.93, 8.75, 7.07], "Hf30": [6.82, 5.94, 7.63], "Hf31": [9.13, 1.92, 3.62], "Hf32": [6.51, 9.34, 7.4], "Hf33": [1.32, 2.82, 2.35], "Hf34": [6.52, 7.05, 4.59], "Hf35": [5.72, 0.67, 9.84], "Hf36": [5.57, 2.73, 7.17], "Hf37": [8.48, 2.88, 8.6], "Hf38": [5.12, 9.12, 1.51], "Hf39": [1.18, 5.87, 3.1], "Hf40": [9.1, 4.32, 5.71], "Hf41": [8.8, 5.41, 2.33], "O42": [9.84, 7.03, 2.91], "O43": [-0.4, 8.75, 5.03], "O44": [10.76, 5.18, 5.09], "O45": [4.16, 9.29, 8.01], "O46": [4.97, 4.94, 0.99], "O47": [6.89, 5.74, 3.03], "O48": [3.45, 5.52, 9.72], "O49": [10.42, 11.64, 10.9], "O50": [6.49, 10.65, 1.79], "O51": [8.18, 5.79, 0.59], "O52": [8.33, 10.14, 6.82], "O53": [2.52, 7.51, 2.63], "O54": [5.89, 7.5, 6.52], "O55": [1.64, 2.17, 9.41], "O56": [6.76, 1.24, 6.45], "O57": [10.59, 6.75, 7.27], "O58": [5.05, 4.78, 7.62], "O59": [10.23, 1.65, 1.87], "O60": [4.64, 5.96, 4.13], "O61": [2.31, 4.28, 3.22], "O62": [3.49, 8.68, 5.24], "O63": [6.07, 6.77, 9.51], "O64": [2.81, 6.82, 7.22], "O65": [4.97, 3.37, 2.82], "O66": [10.62, 11.42, 5.97], "O67": [7.7, 8.43, 4.06], "O68": [5.77, 10.23, 5.6], "O69": [8.99, 0.97, 8.14], "O70": [7.84, 5.96, 5.76], "O71": [7.95, 7.96, 8.06], "O72": [8.13, 0.37, 4.42], "O73": [9.1, 2.97, 10.39], "O74": [4.14, 7.57, 0.55], "O75": [10.39, 9.83, 8.73], "O76": [0.83, 8.78, 0.91], "O77": [2.26, -0.05, 4.84], "O78": [2.14, 8.4, 9.92], "O79": [8.38, 5.52, 8.87], "O80": [8.55, 3.84, 3.77], "O81": [9.14, 2.3, 5.74], "O82": [1.06, 10.2, 3.36], "O83": [5.16, 8.28, 3.45], "O84": [6.88, 8.38, 0.8], "O85": [0.81, 4.68, 9.48], "O86": [9.29, 9.92, 2.24], "O87": [1.63, 1.9, 6.98], "O88": [1.64, 6.0, 0.91], "O89": [4.33, 1.43, 8.38], "O90": [7.76, 1.75, 1.97], "O91": [5.18, 1.71, 0.68], "O92": [10.57, 4.48, 2.12], "O93": [4.48, 10.43, 10.74], "O94": [1.75, 0.12, 1.15], "O95": [4.0, 10.35, 2.89], "O96": [7.82, 0.41, 10.65], "O97": [10.08, 7.26, 9.83], "O98": [0.55, 2.11, 4.11], "O99": [2.31, 11.07, 9.36], "O100": [10.04, 3.94, 7.63], "O101": [2.12, 4.47, 7.22], "O102": [8.93, 9.39, 10.57], "O103": [7.35, 3.9, 7.08], "O104": [2.63, 3.32, 0.68], "O105": [5.53, 1.03, 3.66], "O106": [4.38, 2.61, 5.63], "O107": [2.01, 6.57, 4.81], "O108": [2.95, 1.66, 2.95], "O109": [6.58, 10.49, 9.0], "O110": [6.56, 2.34, 9.05], "O111": [1.36, 9.09, 6.71], "Ir112": [10.14, 5.83, 8.77]}}, "gap_in_hse06_ev": 5.74, "gap_in_r2scan_ev": 4.64, "levels": [{"charges": "+2/+1", "above_valence_edge_in_hse06_ev": 1.42, "below_conduction_edge_in_hse06_ev": 4.32, "above_valence_edge_in_r2scan_ev": 0.7}, {"charges": "+1/0", "above_valence_edge_in_hse06_ev": 2.05, "below_conduction_edge_in_hse06_ev": 3.69, "above_valence_edge_in_r2scan_ev": 1.36}, {"charges": "0/−1", "above_valence_edge_in_hse06_ev": 3.73, "below_conduction_edge_in_hse06_ev": 2.01, "above_valence_edge_in_r2scan_ev": 2.86}, {"charges": "−1/−2", "above_valence_edge_in_hse06_ev": 4.4, "below_conduction_edge_in_hse06_ev": 1.34, "above_valence_edge_in_r2scan_ev": 3.5}], "vertical_levels": [{"from_charge": "+2", "to_charge": "+1", "above_valence_edge_in_hse06_ev": 3.03, "below_conduction_edge_in_hse06_ev": 2.72}, {"from_charge": "+1", "to_charge": "+2", "above_valence_edge_in_hse06_ev": 0.26, "below_conduction_edge_in_hse06_ev": 5.48}, {"from_charge": "+1", "to_charge": "0", "above_valence_edge_in_hse06_ev": 3.26, "below_conduction_edge_in_hse06_ev": 2.48}, {"from_charge": "0", "to_charge": "+1", "above_valence_edge_in_hse06_ev": 0.92, "below_conduction_edge_in_hse06_ev": 4.82}, {"from_charge": "0", "to_charge": "−1", "above_valence_edge_in_hse06_ev": 5.87, "below_conduction_edge_in_hse06_ev": -0.13, "notes_on_hse06": ["Here it lies within the conduction band."]}, {"from_charge": "−1", "to_charge": "0", "above_valence_edge_in_hse06_ev": 1.95, "below_conduction_edge_in_hse06_ev": 3.79}, {"from_charge": "−1", "to_charge": "−2", "above_valence_edge_in_hse06_ev": 5.8, "below_conduction_edge_in_hse06_ev": -0.06, "notes_on_hse06": ["Here it lies within the conduction band."]}, {"from_charge": "−2", "to_charge": "−1", "above_valence_edge_in_hse06_ev": 2.8, "below_conduction_edge_in_hse06_ev": 2.94}], "u_by_charge_in_hse06_ev": {"+1": 0.64, "0": 1.68, "−1": 0.67}, "states_in_hse06": [{"charge": "+2", "unpaired_electrons": 0, "carriers": "on or beside the defect", "lowest_of_the_charges_tried_at_fermi_levels": "below 1.42 eV", "formation_energy_in_r2scan_ev": 6.18, "correction_included_in_hse06_ev": 0.98, "bonds_of_the_added_Ir": "O at 1.80, O at 1.83, O at 1.83, O at 1.94, O at 2.07 Å", "other_minima": [{"uncorrected_energy_over_this_in_hse06_ev": 0.2, "unpaired_electrons": 2}, {"uncorrected_energy_over_this_in_hse06_ev": 0.39, "unpaired_electrons": 0}], "unpaired_electrons_tried_in_either_method": [0, 2, 4], "starts": {"HSE06": 3, "r²SCAN": 20}, "largest_force_ev_per_angstrom": 0.02, "relaxed_positions_of_atoms_that_moved_over_0.15_angstrom": {"Al20": [1.11, 3.22, 8.07], "Hf29": [9.89, 8.9, 7.07], "Hf37": [8.42, 2.75, 8.55], "O44": [10.75, 5.15, 5.24], "O57": [10.7, 6.83, 7.36], "O85": [0.82, 4.56, 9.58]}}, {"charge": "+1", "unpaired_electrons": 1, "carriers": "on or beside the defect", "lowest_of_the_charges_tried_at_fermi_levels": "above 1.42 eV and below 2.05 eV", "formation_energy_in_r2scan_ev": 6.88, "correction_included_in_hse06_ev": 0.31, "bonds_of_the_added_Ir": "O at 1.93, O at 1.97, O at 2.02, O at 2.03, O at 2.09, O at 2.09 Å", "atoms_with_most_spin": [{"atom": "Ir112", "spin": 0.66}, {"atom": "O79", "spin": 0.15, "from_the_added_atom_angstrom": 1.9, "bonds": "Ir at 1.93, Hf at 2.12, Hf at 2.42, Hf at 2.71 Å"}], "other_minima": [{"uncorrected_energy_over_this_in_hse06_ev": 0.11, "unpaired_electrons": 1}, {"uncorrected_energy_over_this_in_hse06_ev": 0.77, "unpaired_electrons": 3}], "unpaired_electrons_tried_in_either_method": [1, 3, 5], "starts": {"HSE06": 3, "r²SCAN": 16}, "largest_force_ev_per_angstrom": 0.038, "relaxed_positions_of_atoms_that_moved_over_0.15_angstrom": {"Al17": [0.34, 8.46, 10.15], "Hf28": [7.9, 7.58, 10.24], "Hf29": [10.07, 8.77, 7.0], "Hf39": [1.16, 6.0, 3.17], "O51": [8.02, 5.6, 0.56], "O57": [10.6, 6.95, 7.16], "O61": [2.01, 4.28, 3.14], "O71": [7.86, 7.89, 8.21], "O75": [10.43, 9.67, 8.81], "O79": [8.39, 5.24, 8.97], "O80": [8.73, 3.87, 3.71], "O85": [0.74, 4.53, 9.64], "O92": [10.38, 4.48, 1.47], "O97": [9.93, 7.13, 10.28], "O100": [10.05, 3.69, 7.51], "O111": [1.41, 9.23, 6.67], "Ir112": [9.63, 5.13, 10.46]}}, {"charge": "0", "unpaired_electrons": 0, "carriers": "on or beside the defect", "lowest_of_the_charges_tried_at_fermi_levels": "above 2.05 eV and below 3.73 eV", "formation_energy_in_r2scan_ev": 8.24, "bonds_of_the_added_Ir": "O at 2.02, O at 2.03, O at 2.05, O at 2.06, O at 2.09, O at 2.24 Å", "other_minima": [{"uncorrected_energy_over_this_in_hse06_ev": 0.8, "unpaired_electrons": 2}], "unpaired_electrons_tried_in_either_method": [0, 2, 4], "starts": {"HSE06": 2, "r²SCAN": 18}, "largest_force_ev_per_angstrom": 0.026, "relaxed_positions_of_atoms_that_moved_over_0.15_angstrom": {"Al17": [0.3, 8.48, 10.17], "O51": [7.91, 5.66, 0.56], "O57": [10.61, 6.95, 7.13], "O61": [2.14, 4.28, 3.19], "O71": [7.89, 7.9, 8.18], "O73": [9.07, 3.11, 10.48], "O75": [10.42, 9.7, 8.8], "O79": [8.33, 5.22, 8.97], "O80": [8.7, 3.86, 3.7], "O81": [9.02, 2.29, 5.65], "O85": [0.73, 4.51, 9.66], "O92": [10.54, 4.51, 1.65], "O97": [9.92, 7.16, 10.32], "O100": [10.05, 3.69, 7.51], "Ir112": [9.59, 5.14, 10.55]}}, {"charge": "−1", "unpaired_electrons": 1, "carriers": "on or beside the defect", "lowest_of_the_charges_tried_at_fermi_levels": "above 3.73 eV and below 4.40 eV", "formation_energy_in_r2scan_ev": 11.1, "correction_included_in_hse06_ev": -0.07, "bonds_of_the_added_Ir": "O at 2.02, O at 2.04, O at 2.07, O at 2.16, O at 2.22 Å", "atoms_with_most_spin": [{"atom": "Ir112", "spin": 0.75}, {"atom": "O79", "spin": 0.13, "from_the_added_atom_angstrom": 2.2, "bonds": "Hf at 1.97, Hf at 2.13, Ir at 2.22, Hf at 2.77 Å"}], "unpaired_electrons_tried_in_either_method": [1, 3], "starts": {"HSE06": 1, "r²SCAN": 18}, "largest_force_ev_per_angstrom": 0.024, "relaxed_positions_of_atoms_that_moved_over_0.15_angstrom": {"Hf28": [7.89, 7.62, 10.19], "Hf37": [8.4, 3.08, 8.61], "O51": [7.94, 5.76, 0.53], "O57": [10.58, 6.95, 7.16], "O73": [9.11, 3.15, 10.49], "O79": [8.03, 5.15, 8.92], "O85": [0.75, 4.52, 9.66], "O92": [10.64, 4.45, 2.25], "O97": [9.93, 7.24, 10.21], "O100": [10.01, 3.73, 7.54], "O102": [8.79, 9.5, 10.5], "O103": [7.28, 3.82, 6.95], "O107": [2.1, 6.47, 4.91], "Ir112": [9.62, 5.24, 10.48]}}, {"charge": "−2", "unpaired_electrons": 0, "carriers": "on or beside the defect", "lowest_of_the_charges_tried_at_fermi_levels": "above 4.40 eV", "formation_energy_in_r2scan_ev": 14.6, "correction_included_in_hse06_ev": 0.07, "bonds_of_the_added_Ir": "O at 2.01, O at 2.05, O at 2.08, O at 2.15 Å", "unpaired_electrons_tried_in_either_method": [0, 2, 4], "starts": {"HSE06": 1, "r²SCAN": 15}, "largest_force_ev_per_angstrom": 0.029, "relaxed_positions_of_atoms_that_moved_over_0.15_angstrom": {"Al7": [0.31, 10.46, 1.75], "Al9": [1.23, 5.9, 6.38], "Al20": [0.96, 3.39, 8.24], "Al25": [2.21, 7.65, 0.99], "Hf30": [6.6, 5.98, 7.51], "Hf37": [8.38, 3.49, 8.86], "Hf39": [1.18, 5.75, 3.26], "Hf41": [8.84, 5.29, 2.25], "O51": [7.97, 5.67, 0.53], "O53": [2.42, 7.49, 2.77], "O54": [5.85, 7.6, 6.4], "O57": [10.54, 6.96, 7.14], "O59": [10.17, 1.24, 1.94], "O63": [5.85, 6.96, 9.45], "O73": [9.28, 3.07, 10.6], "O74": [4.08, 7.57, 0.7], "O79": [7.81, 5.43, 8.9], "O85": [0.8, 4.52, 9.65], "O92": [10.63, 4.31, 2.41], "O94": [1.8, 0.28, 1.16], "O97": [9.96, 7.18, 10.25], "O100": [9.94, 3.77, 7.61], "O101": [2.0, 4.5, 7.33], "O107": [2.11, 6.39, 4.93], "Ir112": [9.72, 5.18, 10.6]}}]}